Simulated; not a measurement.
{"formula": "AgZnPS4", "space_group": "I-4", "property": "lattice thermal conductivity", "of": {"temperature_K": 300}, "method": {"name": "the phonons' Boltzmann equation with three-phonon, four-phonon and isotope scattering, and wave-like tunnelling between branches, on forces from r²SCAN", "program": "The DFT code, phono3py 4.13 and FourPhonon 1.3, with our own scripts for the force constants", "known_error": "In our test of r²SCAN near 300 K on 44 crystals that are bonded in three dimensions, it lay typically 13% above single crystals' measured values and 50% above polycrystals', and one in ten was off by a factor of 2."}, "notes": ["The crystal is taken as perfectly ordered, and any mixing of its elements on one kind of site, as in a solid solution, would usually lower the conductivity, and greatly if their masses differ widely.", "The conductivity is a mean over directions, for the perfect lattice as it is at 0 K, whether or not that survives to this temperature.", "The force constants were fitted to the forces in 206 randomly displaced supercells, with Born charges found by perturbation theory with r²SCAN.", "The strongest bonds set the cubic forces' share, which says little of a loosely held atom.", "The carriers' medians are weighted by the heat that each mode carries, and that of the free path needn't be the product of the other two. These medians follow whichever modes still carry the heat, so more scattering can raise them.", "Branches are counted from the lowest at each wavevector.", "The phonons' mesh has 1,694 wavevectors, and a listed mode's share of the heat is that of all its equivalent wavevectors together. The modes nearest Γ also stand for the longer waves that the mesh misses, so their shares, and those of the lowest frequencies, depend on the mesh. The four-phonon rates are sampled at random, so the lifetime and share of a mode that is scattered mostly that way can be far off.", "Tunnelling between branches is in the conductivity, and is left out of the shares of the heat and of the medians.", "Wavevectors q are in the reciprocal axes of the conventional cell.", "The remaining notes are on the crystal's structure and ground state.", "r²SCAN puts Cu's and Ag's filled d levels too high, so such a compound's gap is typically 0.6 to 1.1 eV too narrow, and can close."], "values": {"conductivity_W_per_m_K": 1.8, "conductivity_by_axis_W_per_m_K": {"a": 1.8, "b": 1.8, "c": 1.9}, "isotopically_pure_conductivity_W_per_m_K": 1.8, "conductivity_in_100_nm_grains_W_per_m_K": 1.1, "conductivity_by_axis_within_one_100_nm_grain_W_per_m_K": {"a": 1.0, "b": 1.0, "c": 1.1}, "frequency_below_which_heat_is_carried_in_100_nm_grains_cm-1": {"50%": 37, "90%": 97}, "percent_of_heat_by_the_lowest_three_branches_in_100_nm_grains": 74, "lattice_thermal_diffusivity_mm2_per_s": 1.1, "isochoric_heat_capacity_MJ_per_m3_K": 1.62, "heat_carriers": {"median_free_path_nm": 59, "median_speed_km_per_s": 2.0, "median_lifetime_ps": 28, "percent_of_heat_capacity_that_carries_half_the_heat": 0.32}, "frequency_below_which_heat_is_carried_cm-1": {"50%": 24, "90%": 83}, "percent_of_heat_by_frequency_cm-1": {"0 to 20": 28, "20 to 40": 45, "40 to 60": 11, "60 to 80": 4, "80 to 100": 6, "100 to 120": 2, "over 120": 3}, "percent_of_heat_by_branch": {"1": 37, "2": 24, "3": 24, "4": 2, "5": 3, "6": 6, "7 to 21": 4}, "modes_that_carry_the_most_heat": [{"branch": 3, "at": "q = (1/11, 0, 0)", "equivalent_wavevectors": 4, "frequency_cm-1": 21, "speed_km_per_s": 3.9, "lifetime_ps": 74, "percent_of_heat": 7.6}, {"branch": 1, "at": "q = (1/11, 0, 0)", "equivalent_wavevectors": 4, "frequency_cm-1": 10, "speed_km_per_s": 2.0, "lifetime_ps": 240, "percent_of_heat": 6.7}, {"branch": 3, "at": "q = (0, 0, 1/7)", "equivalent_wavevectors": 2, "frequency_cm-1": 21, "speed_km_per_s": 4.0, "lifetime_ps": 120, "percent_of_heat": 6.2}, {"branch": 1, "at": "q = (1/11, 0, 1/7)", "equivalent_wavevectors": 8, "frequency_cm-1": 12, "speed_km_per_s": 1.6, "lifetime_ps": 140, "percent_of_heat": 4.5}, {"branch": 2, "at": "q = (1/11, 0, 0)", "equivalent_wavevectors": 4, "frequency_cm-1": 13, "speed_km_per_s": 2.3, "lifetime_ps": 99, "percent_of_heat": 3.6}, {"branch": 2, "at": "q = (1/11, 0, 1/7)", "equivalent_wavevectors": 8, "frequency_cm-1": 18, "speed_km_per_s": 2.3, "lifetime_ps": 57, "percent_of_heat": 3.5}, {"branch": 1, "at": "q = (1/11, 1/11, 1/7)", "equivalent_wavevectors": 8, "frequency_cm-1": 16, "speed_km_per_s": 1.8, "lifetime_ps": 90, "percent_of_heat": 3.0}, {"branch": 3, "at": "q = (1/11, 1/11, 0)", "equivalent_wavevectors": 4, "frequency_cm-1": 29, "speed_km_per_s": 3.6, "lifetime_ps": 32, "percent_of_heat": 2.4}], "heat_capacity_weighted_anharmonic_linewidth_percent_of_frequency": 3.2, "cubic_forces_at_classical_thermal_displacements_percent_of_harmonic": 18, "four_phonon_percent_of_heat_carrying_phonons_scattering": 23, "tunnelling_percent_of_conductivity": 5}, "structure": {"cell": {"a": 5.797, "c": 9.269}, "sites": [["Ag", "2a", 0, 0, 0], ["Zn", "2b", 0, 0, 0.5], ["P", "2c", 0, 0.5, 0.25], ["S", "8g", 0.2026, 0.2693, 0.3611]], "relaxed_in": "r²SCAN", "starting_structure": "a calculated one from the Open Quantum Materials Database"}, "ground_state": {"method": "r²SCAN", "program": "dft", "energy_above_hull_meV_per_atom": 0, "magnetic_order": "none"}, "notes_on_the_results": {"notes": ["The conductivity would be 31% higher without four-phonon scattering, and 1% lower in the relaxation-time approximation.", "Our own correction for the longest sound waves, which phono3py's mesh samples poorly, gives 17% of the conductivity.", "The grains' walls are taken to scatter every phonon. The conductivity in grains includes 0.10 W/(m K) of tunnelling, which was calculated again with the walls' scattering added to the modes' widths. The values by axis within one grain include tunnelling.", "Tunnelling isn't calculated again for the mean values without four-phonon scattering and with one isotope of each element, but is held at 0.10 W/(m K).", "By the fitted force constants, the lowest optical mode at Γ is 54 cm⁻¹, with 46% of its kinetic energy on S, 40% on Ag and 10% on Zn; and the lowest mode of the waves that double the cell, at q = (1/2, 0, 1/2), is 38 cm⁻¹, with 53% of its kinetic energy on Ag, 26% on S and 16% on Zn. Under 40 cm⁻¹ the fit can be off by tens of cm⁻¹, and can hide a weak instability. A mode can be low because its atoms are heavy, so these shares needn't show which atom is held most loosely.", "A separate calculation of its harmonic spectrum, by frozen waves, found no imaginary mode at its own wavevectors."]}, "run_times": {"this_property": ["Drawing of randomly displaced supercells: 2 s on 4 vCPUs (AMD EPYC).", "r²SCAN single point, 180 runs: from 8 s (21 atoms, 12 k-points) to 25 s (35 atoms, 9 k-points) on 4 vCPUs (AMD EPYC), summing to 48 min.", "r²SCAN single point, 30 runs: from 5 s to 11 s (both of those: 35 atoms, 12 k-points) on 16 vCPUs (AMD EPYC), summing to 4.0 min.", "r²SCAN DFPT permittivity and Born charges with their ground state (7 atoms, 5×5×5 k-mesh, further k-points of its own for the field's response): 9 s on 16 vCPUs (AMD EPYC).", "phono3py and FourPhonon, phonon Boltzmann transport with three-phonon scattering and randomly sampled four-phonon processes, after a fit of force constants to given forces (7 atoms, 1,694 three-phonon q-points): 5.6 min on 16 vCPUs (AMD EPYC).", "Together these used 5.8 vCPU-hours."]}}